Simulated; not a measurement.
{"formula": "PbO2", "space_group": "I4/m", "property": "refractive index and optical absorption", "method": {"name": "r²SCAN by independent particles, moved to HSE06's gap, without excitons, local fields, phonons or spin–orbit coupling", "program": "dft", "known_error": "In our tests on 54 crystals with direct gaps over 1.2 eV, it missed the refractive index measured below the gap by 3% on average, while Abbe numbers were about a quarter too high, and absorption near the edge was often only half the measured."}, "notes": ["If p, d or f levels of Pb form a band edge, spin–orbit coupling mixes them, which can brighten a weak or forbidden transition, though not one that parity forbids, and can shrink the spread between polarisations.", "The onsets share the error of HSE06's gap. In our tests on 150 semiconductors to which it gave 1 to 4 eV, HSE06 missed the measured gap by 0.3 eV on average, and was up to about 1 eV too narrow in ionic ones."], "caution": "Some of these results are doubtful; see the notes after them.", "values": {"refractive_index_at_long_wavelengths": 2.18, "electronic_permittivity": 4.75, "refractive_index_at_589_nm": 2.52, "refractive_index_at_589_nm_by_polarisation": {"across c": 2.56, "along c": 2.45}, "birefringence_at_long_wavelengths": 0.084, "birefringence_at_589_nm": 0.11, "abbe_number": null, "onset_of_direct_absorption_at_1_per_μm_eV": 1.97, "onset_above_band_gap_eV": 0.59, "onset_of_direct_absorption_at_10_per_μm_eV": 2.67, "direct_absorption_at_589_nm_per_μm": 3.6, "efficiency_of_an_ideal_solar_cell_0.5_μm_thick_by_direct_absorption_percent": 16.5}, "measured": ["Measured on PbO2 (rutile type, P42/mnm): electronic permittivity 6.76 (from n squared).", "Measured on PbO2 (tetragonal, P42/mnm): refractive index 2.229 (293 K).", "Measured on PbO2 (plattnerite, P42/mnm): refractive index 2.3 (in the basal plane).", "Measured on PbO2 (rutile, P42/mnm): refractive index 2.25 (at 589 nm, along c).", "Measured on PbO2 (plattnerite, P42/mnm): refractive index 2.229 (at 589 nm, single value).", "Measured on PbO2 (P42/mnm): refractive index 2.3 (at 589 nm).", "Measured on PbO2 (plattnerite, P42/mnm): size of the birefringence 0.005 (at 589 nm)."], "structure": {"cell": {"a": 11.205, "c": 3.379}, "sites": [["Pb", "8h", 0.1509, 0.3351, 0], ["O", "8h", 0.0413, 0.6596, 0], ["O", "8h", 0.2893, 0.6559, 0]], "relaxed_in": "r²SCAN", "starting_structure": "a calculated one from the Alexandria database"}, "ground_state": {"method": "r²SCAN", "program": "dft", "energy_above_hull_meV_per_atom": 76, "magnetic_order": "none"}, "notes_on_the_results": {"notes": ["Every transition is moved up by 0.66 eV, which makes the least direct gap 1.53 eV, as in HSE06. The band gap in HSE06 is 1.38 eV, and without phonons nothing is absorbed between the two.", "The transition across r²SCAN's least direct gap, at Γ, is weak: its Kane energy 2|p|²/m is 0.03 eV, as a mean over polarisations (0.04 across c and 0.00 along c). That is summed over the 3 transitions within about 0.03 eV of the lowest. The first transition at that point whose mean Kane energy is 1 eV or more lies 0.51 eV higher.", "Direct absorption that is under 1 per μm, but can still matter in a thick piece, begins at the least direct gap of 1.53 eV.", "Some polarisation reaches 1 per μm at 1.94 eV, and at 2.14 eV all of them do, a spread of 0.20 eV. By axis, it is first reached at 1.94 eV across c and 2.14 eV along c.", "Up to 9 eV, the mean ε₂, smoothed by 0.1 eV, has peaks of 3.6 at 4.9 eV and 5.2 at 8.8 eV.", "Light of 589 nm lies above the direct gap, so the index there is the real part of a complex one, which we haven't tested and which can change fast with the wavelength. The mean index rises by 0.0244 from 656 to 486 nm, for an Abbe number of 62.5, which doesn't count, since the crystal absorbs at or near those wavelengths.", "Sunlight (AM1.5G) offers 33.7 mA/cm² above the band gap of 1.38 eV, of which a film 500 nm thick on a mirror, with no reflection at its front, absorbs 16.8 by direct transitions. With only the radiative loss of a perfect absorber with that gap, a film's efficiency would be 16.5%.", "The remaining notes are on the crystal's structure and ground state.", "The crystal lies 76 meV per atom above another structure of this formula, a measured one (COD 9014175) in space group P4_2/mnm.", "At its size, the gap in r²SCAN is typically 20 to 40% too narrow, by our tests, and can be under half the real one."]}, "run_times": {"this_property": ["HSE06 single point with band energies (12 atoms, 81 k-points, bands at 5 k-points): 15 s on 16 vCPUs (AMD EPYC).", "r²SCAN single point with independent-particle optics (12 atoms, 192 k-points, 95 bands, k·p interpolation between the k-points): 52 s on 4 vCPUs (AMD EPYC).", "r²SCAN single point with independent-particle optics (12 atoms, 192 k-points, 1 k-point for the optics, 17 empty bands): 16 s on 4 vCPUs (AMD EPYC).", "Together these used 8.5 vCPU-minutes."]}}